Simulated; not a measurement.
{"step": "Al(acac)(CH3)* → Al(acac)* + CH3*", "abbreviations": {"acac": "acetylacetonate, C5H7O2"}, "face": "θ-CuAl₂(101)", "about": "Part of a network of reactions for the thermal atomic layer deposition of CuAl2 on itself. The slab was cut from the crystal at rev-vdW-DF2's lattice (a = 6.044, c = 4.870 Å), and is 6.3 Å thick, with its lowest 42% of atoms held and Al and Cu outermost. In rev-vdW-DF2 its surface energy is 20% above that of the lowest face that was tried, (001), at chemical potentials midway between those of the film's equilibria with its two neighbouring solids. In rev-vdW-DF2's tests of this slab with Cl, CO and an adatom, a finer k-mesh than the energies' moved an energy of adsorption by up to 0.03 eV (2.5%), a wider cell (where the site was the same) by 0.01 eV (1.1%), and more held layers by 0.11 eV (10.4%), where the percentages are of those energies' mean size. By rev-vdW-DF2's static energies this ending would take up more Al even at the film's Al-poor limit, so a lone fragment here binds to a face that would probably be partly covered. The film is taken to be this form of the crystal, though it may grow in another, or be amorphous.", "method": "Plane-wave PAW DFT in our DFT code. rev-vdW-DF2 made the structures and vibrations, from starts that learned potentials proposed, and r²SCAN+rVV10, optB88-vdW and RPBE are single points on those structures. optB88-vdW is close kin to rev-vdW-DF2, so their agreement shows little, and RPBE has no dispersion, so it binds large fragments too weakly. A star marks what is adsorbed. Each fragment is alone in its cell on a clean face, where a film that grows is crowded and rough. Energies are electronic, with no zero-point energy unless they say so. The slab is Al48Cu24, with its lowest 30 atoms held, in a cell of 1.41 nm² by 25 Å, with a dipole correction. Its k-mesh is 2×2 shifted for structures and 3×3 shifted for energies, which are extrapolated from a Gaussian smearing of 0.2 eV. Each energy had a search for lower electronic states. rev-vdW-DF2's also tested for a magnet, and the other methods have spin only where it found one. Wavenumbers are with the slab held still, so by the reduced mass the stretch of a bond to one of its atoms is too low, by up to about half where that atom is much the lighter. Reactants and products are each at their lowest found, and apart, from runs that aren't among those timed here. Atoms count as bonded within 1.22 times the sum of their covalent radii plus 0.1 Å, and hollows of different stacking aren't told apart.", "search": "The learned potential PET-MAD began 18 scans and 40 guesses with the bonds half made, and refined the lowest, which it also tried at 24 other places. Another learned potential climbed from 32 copies of the lowest tops. DFT tried 4 of the lowest paths, and a lower one may exist. Moves between sites and conformers are taken to be faster than the step. One calculator jumped between all these structures, which is the likely cause of any warning on its trajectory's energy.", "known_errors": ["Against 15 barriers of small molecules on Ru, Rh, Ir and NiAl, derived from measurements (three are those of functionals that match molecular beams, one of them RPBE), the mean absolute error was 0.41 eV (46% of the mean size) in rev-vdW-DF2, 0.50 (55%) in r²SCAN+rVV10, 0.35 (39%) in optB88-vdW and 0.16 (18%) in RPBE. On average rev-vdW-DF2 put the 7 from the gas 0.56 eV (77%) too low, the 5 splittings on the surface 0.29 eV (31%) too low and the 3 recombinations 0.28 eV (22%) too high. In rev-vdW-DF2, 29 differences between them of over 0.2 eV (0.87 on average) were 58% off, and 86% had the right sign. So rev-vdW-DF2 missed our pass mark (0.2 eV and 25%, with differences under 50% off and 85% right in sign). RPBE met it. Trends between faces are barely tested. No measured case had a halogen, a precursor or a large ligand, or was on Mo or a silicide.", "In all 26 whole reactions that were checked against tabulated enthalpies (of metal halides, carbonyls and RuO₄), all four methods put the way from the gaseous precursor to the film too far uphill, by a mean 1.6 to 1.9 eV a molecule (47% to 57% of the mean size). Their spread doesn't show this error, and how it's shared among the steps is unknown.", "A random 162 steps were searched again on PET-MAD alone, about three times as hard and from another seed. In rev-vdW-DF2 its top was over 0.1 eV lower (about 14% of a typical barrier) in 24, and that much higher in 11. Only 10 of the lower ones were converged saddles that lead to the products, and those were at most 0.5 eV lower.", "As a test of the program alone, VASP made r²SCAN+rVV10 single points on the same structures for 1099 steps of smaller fragments without spin. Its barriers differed from our DFT code's by a mean 0.004 eV (0.6% of their mean size), and by at most 0.03."], "outcome": "The top is a saddle that was converged on DFT's forces, with a negative curvature along its mode. DFT relaxations from its two sides gave the structures before and after it. Those could stop at 0.05 eV/Å, so either may be a shelf and no true minimum.", "top_above_the_reactants_eV": {"rev-vdW-DF2": 0.96, "r²SCAN+rVV10": 0.86, "optB88-vdW": 1.01, "RPBE": 0.87, "range": "0.15 eV, 16% of their mean size (0.15 eV without RPBE)"}, "reaction_energy_eV": {"rev-vdW-DF2": 0.75, "r²SCAN+rVV10": 0.62, "optB88-vdW": 0.87, "RPBE": 0.57, "range": "0.30 eV, 43% of their mean size (0.25 eV without RPBE)", "signs": "agree"}, "rates": {"about": "By transition-state theory, at kT/h over the highest in free energy of the top and the two sides, with no tunnelling, diffusion or count of equivalent paths. Where two fragments meet, a constant is per site, and is to be multiplied by both coverages. The adsorbate's atoms vibrate harmonically on a rigid slab, with imaginary modes and those under 50 cm⁻¹ raised to that, which understates the entropy of what is loosely bound.", "°C": [200, 300, 400], "forward": {"rev-vdW-DF2_zero_point_change_to_the_top_eV": -0.04, "rev-vdW-DF2_prefactor_over_the_top_at_300_°C_per_s": "8.0e+12", "log10_rate_constant_per_s": {"rev-vdW-DF2": [3.0, 4.8, 6.0], "r²SCAN+rVV10": [4.1, 5.6, 6.7], "optB88-vdW": [2.5, 4.3, 5.6], "RPBE": [4.0, 5.6, 6.7], "range": [1.6, 1.3, 1.1], "range_without_RPBE": [1.6, 1.3, 1.1]}}, "backward": {"rev-vdW-DF2_zero_point_change_to_the_top_eV": 0.0, "rev-vdW-DF2_prefactor_over_the_top_at_300_°C_per_s": "1.0e+12", "log10_rate_constant_per_s": {"rev-vdW-DF2": [9.8, 10.2, 10.5], "r²SCAN+rVV10": [9.4, 9.9, 10.2], "optB88-vdW": [10.5, 10.8, 11.0], "RPBE": [8.9, 9.4, 9.8], "range": [1.6, 1.4, 1.2], "range_without_RPBE": [1.1, 0.9, 0.8]}}}, "in_rev-vdW-DF2": {"apart": {"Al(acac)(CH3)*": "Al to 2 Al and 1 Cu; C to 1 Al; O to 1 Al (×2)", "Al(acac)*": "Al to 2 Al and 1 Cu; C to 1 Al and 1 Cu; O to 1 Al", "CH3*": "C to 1 Al"}, "along_the_path": {"before": {"eV_against_the_top_on_the_structures_mesh": -0.95, "parting_Al1–C2_Å": 1.95, "bonded": "Al to 2 Al and 1 Cu; C to 1 Al; O to 1 Al (×2)"}, "top": {"eV_against_the_top_on_the_structures_mesh": 0.0, "parting_Al1–C2_Å": 2.61, "bonded": "Al to 2 Al and 1 Cu; C to 1 Al (×2); O to 1 Al"}, "after": {"eV_against_the_top_on_the_structures_mesh": -0.24, "parting_Al1–C2_Å": 4.1, "bonded": "Al to 2 Al and 1 Cu; C to 1 Al (×2); O to 1 Al"}}, "at_the_top": {"bonds_to_the_slab_Å": {"Al1–Cu(s)": [2.28], "Al1–Al(s)": [2.85, 2.88], "C2–Al(s)": [2.06], "C10–Al(s)": [2.1], "O11–Al(s)": [1.92]}, "own_bonds_Å": {"C6–C10": 1.53, "Al1–O11": 1.82, "C10–O11": 1.5, "C10–C12": 1.49, "C12–C14": 1.36, "C14–C15": 1.5, "Al1–O19": 1.74, "C14–O19": 1.37}, "bader_charge_e": -1.01, "bader_charges_e": {"Al1": 2.15, "C2": -0.74, "C6": 0.02, "C10": -0.15, "O11": -1.44, "C12": -0.09, "C14": 0.5, "C15": 0.04, "O19": -1.34}, "work_function_eV": {"clean": 4.6, "with_it": 4.25}, "d_band_centre_of_the_bonded_atoms_when_clean_eV": -3.3, "largest_move_of_a_slab_atom_Å": 0.33, "wavenumbers_cm-1": "100i 53 70 89 107 129 136 146 173 183 200 216 224 257 312 334 408 421 442 484 548 581 593 614 696 725 756 783 877 933 982 1009 1019 1055 1143 1168 1223 1305 1344 1353 1360 1409 1409 1415 1421 1430 1580 2809 2881 2933 2934 2949 2986 2993 2995 3037 3053", "structure_Å": "Al1 0.00 0.00 1.65; C2 2.10 -1.50 2.07; H3 2.17 -2.58 2.28; H4 1.38 -1.14 2.84; H5 3.05 -1.02 2.36; C6 -3.03 -2.37 2.56; H7 -2.94 -3.30 1.95; H8 -2.39 -2.48 3.46; H9 -4.07 -2.28 2.88; C10 -2.61 -1.14 1.76; O11 -1.20 -1.33 1.32; C12 -2.77 0.10 2.58; H13 -3.81 0.43 2.70; C14 -1.84 0.83 3.25; C15 -2.18 2.04 4.06; H16 -3.26 2.20 4.11; H17 -1.78 1.93 5.08; H18 -1.71 2.94 3.62; O19 -0.49 0.57 3.22; Al(s) -0.72 -1.81 -0.47; Cu(s) 0.57 0.69 -0.45; Al(s) 1.99 -1.25 0.03; Al(s) -3.74 -0.92 0.00"}}, "run_times": ["a search for a fragment's poses with the learned potential PET-MAD (91 atoms): 654 s on 16 vCPUs (AMD EPYC).", "a search for a step's saddles with the learned potential PET-MAD (91 atoms): 1,532 s on 16 vCPUs (Intel Xeon).", "rev-vdW-DF2 search for a saddle and its ends in our DFT code, with the learned potential PET-MAD choosing the steps, 2 runs (91 atoms): 469 to 953 s each on 16 vCPUs (AMD EPYC).", "rev-vdW-DF2 relaxation of a slab in our DFT code (72 atoms): 53 s on 16 vCPUs (Intel Xeon).", "rev-vdW-DF2 single point on a slab in our DFT code, with a search for lower electronic states, 3 runs (72 to 91 atoms): 18 to 295 s each on 16 vCPUs (AMD EPYC, Intel Xeon).", "r²SCAN+rVV10 single point on a slab in our DFT code, with a search for lower electronic states, 2 runs (72 to 91 atoms): 322 to 387 s each on 16 vCPUs (Intel Xeon).", "optB88-vdW single point on a slab in our DFT code, with a search for lower electronic states, 2 runs (72 to 91 atoms): 32 to 133 s each on 16 vCPUs (Intel Xeon).", "RPBE single point on a slab in our DFT code, with a search for lower electronic states, 2 runs (72 to 91 atoms): 27 to 55 s each on 16 vCPUs (AMD EPYC).", "searches for saddles and their ends with a learned potential, and not DFT (91 atoms): 12 s on one shared H100.", "rev-vdW-DF2 force constants of an adsorbate by finite differences in our DFT code, 4 runs (91 atoms): 399 to 918 s each on 16 vCPUs (AMD EPYC, Intel Xeon)."]}